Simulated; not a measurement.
{"series": "Capture at the (0/-1) level of interstitial Rh, in several hosts", "what_changes": "the host", "about": "These values are gathered from the members' own records, and the series may have further members that aren't given here. A pair of members is compared in the methods that have both. The methods disagree on it if two put it in opposite orders, each by more than any stated margin, and it's otherwise too close to tell if one is within that margin. Signs are counted likewise. A percentage is null where the mean size is within the margin. Agreement between methods doesn't show that they're right.", "quantities": [{"quantity": "the level above the valence band, in eV", "methods_and_checks": ["DFT, in supercells of 120 to 224 sites, with the screened hybrid HSE06, r²SCAN with 1/ε∞ of exact exchange (DD-r²SCAN), the middle-range hybrid HISS and plain r²SCAN. Each has its own band edges and its own curves, along the line between the two charges' minima. A small v is a vacancy. HSE06's levels passed their lab check, missing 55 measured ones, mostly in Si, Ge and GaN, by 0.13 eV on average (10% of the gap), while HISS's and r²SCAN's failed it. HSE06's differences within a host missed by 0.14 eV, nearly their own mean size, its only three in oxides were about 0.4 eV too shallow, and no gate oxide or silicon nitride was checked."], "members": [{"member": "Rh_i in silicon", "note": "Its own record has further notes.", "HSE06": 0.58, "DD-r²SCAN": 0.55, "HISS": 0.85}, {"member": "Rh_i in zinc-blende GaAs", "note": "Its own record has further notes.", "HSE06": 1.03, "DD-r²SCAN": 0.96, "HISS": 1.35, "r²SCAN": 0.71}, {"member": "Rh_i in 4H-SiC", "note": "Its own record has further notes.", "HSE06": 1.65, "DD-r²SCAN": 1.84, "HISS": 2.03, "r²SCAN": 1.34}, {"member": "Rh_i in wurtzite GaN", "note": "Its own record has further notes.", "HSE06": 2.53, "DD-r²SCAN": 2.77, "r²SCAN": 1.96}, {"member": "Rh_i in monoclinic HfO₂", "note": "0 is never the stable charge. Its own record has further notes.", "HSE06": 4.03, "DD-r²SCAN": 4.66, "HISS": 4.96, "r²SCAN": 3.15}, {"member": "Rh_i in β-Si₃N₄", "note": "Its own record has further notes.", "HSE06": 3.87, "DD-r²SCAN": 4.67, "HISS": 4.8, "r²SCAN": 3.08}, {"member": "Rh_i in α-Al₂O₃", "note": "Its own record has further notes.", "HSE06": 5.85, "DD-r²SCAN": 7.17, "HISS": 6.8, "r²SCAN": 4.97}]}, {"quantity": "the mean of the two charges' relaxation energies, in eV", "methods_and_checks": ["DFT, in supercells of 120 to 224 sites, with the screened hybrid HSE06, r²SCAN with 1/ε∞ of exact exchange (DD-r²SCAN), the middle-range hybrid HISS and plain r²SCAN. Each has its own band edges and its own curves, along the line between the two charges' minima. A small v is a vacancy. These missed their lab check: 20 in HSE06, mostly in GaN, were too large by 0.17 eV on average (53% of their mean), as an offset and not a factor, though changes within a host were good to 28%."], "members": [{"member": "Rh_i in silicon", "note": "Its own record has further notes.", "DD-r²SCAN": 0.13, "HISS": 0.23, "r²SCAN": 0.08}, {"member": "Rh_i in zinc-blende GaAs", "note": "Its own record has further notes."}, {"member": "Rh_i in 4H-SiC", "note": "Its own record has further notes.", "HSE06": 0.67, "DD-r²SCAN": 0.7, "HISS": 0.75, "r²SCAN": 0.62}, {"member": "Rh_i in wurtzite GaN", "note": "Its own record has further notes.", "DD-r²SCAN": 0.58, "r²SCAN": 0.52}, {"member": "Rh_i in monoclinic HfO₂", "note": "0 is never the stable charge. Its own record has further notes.", "HSE06": 1.55, "DD-r²SCAN": 1.64, "HISS": 1.7, "r²SCAN": 1.4}, {"member": "Rh_i in β-Si₃N₄", "note": "Its own record has further notes.", "HSE06": 1.14, "DD-r²SCAN": 1.17, "HISS": 1.18, "r²SCAN": 1.11}, {"member": "Rh_i in α-Al₂O₃", "note": "Its own record has further notes.", "HSE06": 1.91, "DD-r²SCAN": 2.09, "HISS": 2.06, "r²SCAN": 1.9}]}, {"quantity": "the classical barrier to capturing an electron, in eV, where the level is in the gap and the curves give one under 2.5", "methods_and_checks": ["DFT, in supercells of 120 to 224 sites, with the screened hybrid HSE06, r²SCAN with 1/ε∞ of exact exchange (DD-r²SCAN), the middle-range hybrid HISS and plain r²SCAN. Each has its own band edges and its own curves, along the line between the two charges' minima. A small v is a vacancy. These missed their lab check: half of 16 in HSE06 were 0.12 to 2.3 eV where the measured activation energy is under 0.09, so a high one doesn't show that the real capture is slow."], "members": [{"member": "Rh_i in silicon", "note": "Its own record has further notes. HSE06's is not found, as the level stops moving."}, {"member": "Rh_i in zinc-blende GaAs", "note": "Its own record has further notes.", "HSE06": 0.03, "DD-r²SCAN": 0.01, "HISS": 0.04, "r²SCAN": 0.03}, {"member": "Rh_i in 4H-SiC", "note": "Its own record has further notes. HSE06's is not found, as the level stops moving."}, {"member": "Rh_i in wurtzite GaN", "note": "Its own record has further notes.", "HSE06": 0.01, "DD-r²SCAN": 0.06, "r²SCAN": 0.01}, {"member": "Rh_i in monoclinic HfO₂", "note": "0 is never the stable charge. Its own record has further notes.", "HSE06": 0.01, "DD-r²SCAN": 0.0, "HISS": 0.05, "r²SCAN": 0.02}, {"member": "Rh_i in β-Si₃N₄", "note": "Its own record has further notes."}, {"member": "Rh_i in α-Al₂O₃", "note": "Its own record has further notes.", "HSE06": 0.09, "r²SCAN": 0.05}]}, {"quantity": "the classical barrier to capturing a hole, in eV, where the level is in the gap and the curves give one under 2.5", "methods_and_checks": ["DFT, in supercells of 120 to 224 sites, with the screened hybrid HSE06, r²SCAN with 1/ε∞ of exact exchange (DD-r²SCAN), the middle-range hybrid HISS and plain r²SCAN. Each has its own band edges and its own curves, along the line between the two charges' minima. A small v is a vacancy. These missed their lab check: half of 16 in HSE06 were 0.12 to 2.3 eV where the measured activation energy is under 0.09, so a high one doesn't show that the real capture is slow."], "members": [{"member": "Rh_i in silicon", "note": "Its own record has further notes. HSE06's is not found, as the level stops moving. r²SCAN's rests on an extended curve."}, {"member": "Rh_i in zinc-blende GaAs", "note": "Its own record has further notes. HSE06's is not found, as the level stops moving."}, {"member": "Rh_i in 4H-SiC", "note": "Its own record has further notes. HSE06's, DD-r²SCAN's, HISS's and r²SCAN's rest on an extended curve."}, {"member": "Rh_i in wurtzite GaN", "note": "Its own record has further notes. HSE06's, DD-r²SCAN's and r²SCAN's rest on an extended curve."}, {"member": "Rh_i in monoclinic HfO₂", "note": "0 is never the stable charge. Its own record has further notes. HSE06's is not found, as too few points count."}, {"member": "Rh_i in β-Si₃N₄", "note": "Its own record has further notes. HSE06's is not found, as the level stops moving. r²SCAN's rests on an extended curve."}, {"member": "Rh_i in α-Al₂O₃", "note": "Its own record has further notes. HSE06's is over 2.5."}]}]}